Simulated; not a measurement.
{"formula": "Cs2BeZrSe4", "space_group": "Fddd", "property": "relaxed structure and formation energy", "method": {"name": "r²SCAN+rVV10", "program": "dft"}, "notes": ["A learned potential took the relaxation's first steps, and DFT finished it. No distortion of lower symmetry was looked for, except any that an order of spins or orbitals brings, so the crystal may be unstable against one.", "The hull is built from a list of measured and predicted phases of these elements, in the same method. Most of those were relaxed by a learned potential and then loosely by DFT, which in a few left the potential's cell as it was.", "In our tests the cohesive energies of 22 transition metals missed by 0.4 eV per atom on average, and a compound carries its elements' errors in proportion.", "The formation energy is relative to bcc Cs, hcp Be, ω-Zr (lower in r²SCAN+rVV10 than its usual form) and trigonal Se.", "Our list of phases has no other structure of this formula, so none was compared.", "The gap in r²SCAN+rVV10 is typically 20 to 30% too narrow, by our tests."], "values": {"formation_energy_eV_per_atom": -1.403, "energy_above_hull_meV_per_atom": 64, "cohesive_energy_eV_per_atom": 4.18, "band_gap_eV": 2.6, "gap_is_direct": true, "least_direct_gap_eV": 2.6, "density_g_per_cm3": 4.16, "volume_Å3_per_atom": 34.01, "magnetic_order": "none", "dimensions_of_bonding": 3, "is_polar": false, "nearest_neighbours_Å": {"Be–Se": 2.31, "Zr–Se": 2.5, "Cs–Se": 3.63}, "neighbours": {"Cs": "8 Se at 3.63 to 3.92 Å", "Be": "4 Se at 2.31 Å and 2 Zr at 2.96 Å [BeSe₄ tetrahedron]", "Zr": "4 Se at 2.50 Å and 2 Be at 2.96 Å [ZrSe₄ tetrahedron, angles 98 to 115°]", "Se": "1 Be at 2.31 Å, 1 Zr at 2.50 Å and 4 Cs at 3.63 to 3.92 Å"}, "lowest_mixture_of_other_formulas": [{"formula": "Cs2ZrSe3", "space_group": "Cmcm", "share_of_atoms": 0.75, "formation_energy_eV_per_atom": -1.641, "structure_is_from": "the Materials Project"}, {"formula": "BeSe", "space_group": "F-43m", "share_of_atoms": 0.25, "formation_energy_eV_per_atom": -0.943, "structure_is_from": "the Materials Project"}], "energy_above_that_mixture_meV_per_atom": 64}, "structure": {"origin_choice": 2, "cell": {"a": 5.913, "b": 14.359, "c": 25.634}, "sites": [["Cs", "16g", 0.125, 0.125, 0.4481], ["Be", "8a", 0.125, 0.125, 0.125], ["Zr", "8b", 0.125, 0.125, 0.625], ["Se", "32h", 0.0978, 0.2816, 0.3228]], "relaxed_in": "r²SCAN+rVV10", "before_relaxation": {"source": "a calculated one from the Alexandria database", "space_group": "Fddd", "origin_choice": 2, "cell": {"a": 5.93, "b": 15.017, "c": 26.399}, "sites": [["Cs", "16g", 0.125, 0.125, 0.4479], ["Be", "8a", 0.125, 0.125, 0.125], ["Zr", "8b", 0.125, 0.125, 0.625], ["Se", "32h", 0.0962, 0.2846, 0.3241]]}}, "notes_on_the_results": {"notes": ["Through its 4 Se, Be shares edges with 2 Zr. Through its 4 Se, Zr shares edges with 2 Be. That count leaves out Cs.", "No moments survive from a start with parallel spins.", "The band gap is direct, at Γ."], "on_the_method": {"known_error": "On compounds with a large volume per atom in our tests, it missed measured formation enthalpies by 0.06 eV per atom and volumes by 1.7% on average. Its competing phases and elements may have used any of our builds. Put on one zero, their energies agreed within 0.13 meV per atom in nine of ten, but about one magnetic run in fifty ended in another state."}}, "run_times": {"relaxation_and_ground_state": ["The learned potential PET-MAD, first guess at the structure, which DFT may not use (16 atoms): 11 s on 4 vCPUs (AMD EPYC).", "r²SCAN+rVV10 single point (16 atoms, 20 k-points, spin-polarised): 31 s on 4 vCPUs (Intel Xeon).", "r²SCAN+rVV10 single point (16 atoms, 80 k-points): 10 s on 16 vCPUs (Intel Xeon).", "r²SCAN+rVV10 relaxation (16 atoms, 20 k-points, 6 steps): 9 s on 16 vCPUs (Intel Xeon).", "r²SCAN+rVV10 single point with band energies (16 atoms, 20 k-points, bands at 45 k-points): 14 s on 16 vCPUs (Intel Xeon).", "r²SCAN+rVV10 single point with band energies (16 atoms, 20 k-points, bands at 4 k-points): 19 s on 4 vCPUs (Intel Xeon).", "Together these used 13 vCPU-minutes."]}}